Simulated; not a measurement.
{"formula": "Na2Mn3Cl8", "space_group": "R-3m", "property": "band gap", "method": {"name": "HSE06, without phonons or spin–orbit coupling", "program": "dft", "known_error": "We have no test on such salts of divalent manganese, and in our tests on ten ionic halides without moments, to which it gave 4 to 6 eV, HSE06 was 1.1 to 2.6 eV narrower than the measured band gap."}, "notes": ["Whether the gap is direct is judged in the zone of the magnetic cell, which is twice as large as the crystal's primitive cell and folds its bands.", "Excitations within a partly filled d shell can absorb light far below this gap.", "The remaining notes are on the crystal's structure and ground state.", "r²SCAN+U can choose the wrong magnetic order, or give one to a crystal that really has none."], "caution": "The crystal's structure or ground state is in some doubt; see the notes after the results.", "structure": {"cell": {"a": 7.46, "c": 19.616}, "sites": [["Na", "6c", 0, 0, 0.3418], ["Mn", "9d", 0.5, 0, 0.5], ["Cl", "6c", 0, 0, 0.0952], ["Cl", "18h", 0.1585, 0.8415, 0.2399]], "relaxed_in": "r²SCAN+U (U = 1.7 eV on Mn)", "starting_structure": "a measured one from the Crystallography Open Database"}, "values": {"band_gap_eV": 4.97, "gap_type": "direct", "least_direct_gap_eV": 4.97, "sizes_of_the_largest_moments_within_atomic_spheres_μB": {"Mn": 4.52}}, "ground_state": {"method": "r²SCAN+U", "program": "dft", "energy_above_hull_meV_per_atom": 1, "band_gap_eV": 4.19, "magnetic_order": "antiferromagnetic", "kind_of_order_is_decided_in_this_method": false}, "notes_on_the_results": {"notes": ["The remaining notes are on the crystal's structure and ground state.", "The magnetic order is undecided, since the lowest states are too close to rank with confidence.", "The gap depends on the order: in r²SCAN+U and on the same k-points, another state, with a net moment of 15.0 μB per formula unit, has a gap that is 0.06 eV narrower."]}, "run_times": {"this_property": ["HSE06 single point with band energies (26 atoms, 16 k-points, bands at 2 k-points, spin-polarised): 61 s on 16 vCPUs (AMD EPYC)."]}}